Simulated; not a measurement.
{"property": "binding of a point defect to a dislocation", "host": "SiC", "host_structure": "zinc-blende", "dislocation": "30° Shockley partial", "burgers_vector": "1/6⟨112⟩, 1.78 Å long", "line": "⟨110⟩", "glide_plane": "{111}", "core": "Si core", "form": "glide set, with its core atoms paired along the line", "defect": "Ta in place of Si", "series": ["Substitutes for Si, and its vacancy, at the 30° Shockley partial (Si core) in 3C-SiC, by defect", "Ta in place of Si at the dislocations of 3C-SiC, by dislocation"], "definition": "The defect's energy in the perfect crystal less that at its best place found at the core, each over the same cell without it, so that a positive value means attraction. The defect is defined by the atoms added and removed, and may take any shape. The main value has the Fermi level at the middle of each method's own gap, and on each side the charge that HSE06 makes stable there, among those found. The cores' own bands keep their filling.", "cell": "A periodic cell of 576 atoms, 12.3 Å long along the line, has two straight dislocations of opposite sign, joined by a ribbon of intrinsic stacking fault. Each lies 15 Å from the nearest other, and the cell was strained to cancel its mean stress, except along the line. The two cores are chemically unlike. One dislocation takes the defect.", "method": "Plane-wave PAW DFT in our DFT code, at 0 K, with no vibrations or spin–orbit coupling. Every run has a cutoff of 330 eV (the middle of its fade, and below the program's default for many elements) and Gaussian smearing of 0.01 eV. r²SCAN relaxed the structures, at its own lattice. The values in HSE06 and a dielectric-dependent r²SCAN hybrid (15.3% exact exchange, which is 1/ε∞ in r²SCAN) are single points on those. Each supercell's energy follows our DFT code's search for lower electronic states, magnetic ones included. The reference is a perfect supercell of 576 atoms with the same length along the line. Forces are under 0.02 eV/Å, at the k-point (¼, ¼, ¼). Charged cells have Kumagai and Oba's correction, with r²SCAN's static permittivity (a mean of 9.8), and the two cells are aligned by the potential at the atoms farthest from the cores. A charge counts only where our own test finds its carriers bound to the defect, and not spread through the cell or along a core. A carrier that only a hybrid's own relaxation would trap is missed.", "search": "At the core the learned potential PET-MAD made 62 relaxations, from unlike sites and from random leaps. At each charge of the main search another learned potential relaxed 41 starts. DFT relaxed 13 structures: the lowest of those and some sites picked for their strain or bonding, and at other charges its own lowest and some with a bond opened. The perfect crystal was searched likewise, with 3 in DFT.", "known_errors": "This kind of calculation missed its small check against measurements. In Si, r²SCAN binds neutral O 44% and neutral B 90% more strongly than measured, and neutral Au 53% more weakly, though measurements average over sites. A weaker check of sites, mostly against images of nitride alloys, passed with 9 of 10: in eight cases in GaN, AlN and diamond (four from one experiment) r²SCAN puts the solute on the observed side of the core, as its size alone would, and in GaN it picks the dislocation that gathers more Al, but not the one that gathers more Mg. Binding energies in other hosts, and the charge levels, are unchecked. In 15 repeats, a cell with 1.8 times the atoms changed r²SCAN's binding by 0.025 eV (3%) on average, and by up to 0.08 eV (20%) for a charged dopant in GaAs. In 5, a longer line changed it by 0.016 eV (1%) on average. In 29 random cases, two searches from different seeds, one twice as wide and neither with exchanges of atoms, gave main values within 0.05 eV in 25. For a vacancy and an interstitial in SiC they differed by 0.6 and 0.7 eV (19 and 66%). In 6 cases the energy at some charge differed by over 0.1 eV, so the other charges and the levels are less sure. On 67 bindings in 14 semiconductors, r²SCAN in VASP differed by 0.024 eV (2%) on average, and at most by 0.18 eV (43%), for Cu in InP. That leaves out five in which VASP ended in another spin state, and those in which it gave no value. In 58 tests of r²SCAN, PBEsol and RPBE on small cells, these settings gave forces within 0.5% of those at 600 eV with the default cores.", "charge": {"at_the_core": 1, "in_the_perfect_crystal": 1}, "binding_energy_eV": {"r²SCAN": 0.71, "HSE06": 0.72, "dielectric-dependent r²SCAN hybrid": 0.74}, "agreement": "All find attraction. They span 0.03 eV, or 4% of their mean size.", "by_charge": {"+1": {"r²SCAN at the core": "4 C at 1.99–2.10 Å, 0.0 μB", "r²SCAN in the perfect crystal": "4 C at 2.02 Å, 0.0 μB", "binding_eV": {"r²SCAN": 0.71, "HSE06": 0.72}}, "0": {"r²SCAN at the core": "4 C at 2.06–2.11 Å, 1.0 μB, and metastable, as freeing carriers to a band gains 0.10 eV", "r²SCAN in the perfect crystal": "leaves electrons in a band"}, "−1": {"r²SCAN at the core": "leaves electrons in a band", "r²SCAN in the perfect crystal": "leaves electrons in a band"}}, "charge_levels": {"about": "Transitions between the charges that count, in eV above the perfect crystal's valence edge, so with no shallow, hydrogen-like ones. HSE06 has only the charges that r²SCAN makes stable in or near its gap, at the core or in the crystal. The core's are given only within the window in which the clean core stays neutral, as judged by the clean array's bands and by opening a bond to trap two carriers.", "r²SCAN": {"crystal's_gap": 1.72, "in_the_perfect_crystal": "none found", "window": [0.49, 1.72], "at_the_core": "none found", "binding_eV_with_the_Fermi_level_at_the_window's_ends": [0.71, 0.71]}, "HSE06": {"crystal's_gap": 2.23, "in_the_perfect_crystal": "none found", "window": [0.77, 2.23], "at_the_core": {"+1/0": 2.19}, "binding_eV_with_the_Fermi_level_at_the_window's_ends": [0.72, 0.76]}}, "structures_in_r²SCAN": {"about": "Of the main states. Atoms are given in Å from the guest, with z along the line, and at the core y normal to {111}. The crystal's nearest neighbours are 1.89 Å apart. A Löwdin charge depends on its basis, and suits only a comparison of the two places.", "clean_core": {"period_ang": 6.16, "in_6.16_ang_of_line": {"rings_of_3_4_5_or_7_atoms": {"5": 3}, "atoms_without_their_four_usual_neighbours": {"Si bonded to 3 C and 1 Si": 2}}, "shortest_and_longest_bonds_ang": {"Si–C": [1.84, 2.0], "Si–Si": [2.37, 2.37]}, "least_and_greatest_bond_angle_deg": [91, 124]}, "at_the_core": {"ang_from_the_core's_middle": 2.4, "side": "away from the extra half-plane (stretched)", "clean_site's_Voronoi_volume_percent_over_the_crystal's": 4.2, "clean_site's_neighbours": {"C": 4}, "electron's_potential_energy_at_the_clean_site_over_the_far_atoms'_eV": -0.16, "nearest_atoms": "4 C at 1.99–2.10 Å", "ang_off_its_site": 0.11, "host_atoms_that_moved_over_0.3_bonds": 0, "Lowdin_charge_e": 1.25, "moment_added_to_the_cell_muB": 0.0, "charge_correction_eV": 0.11, "atoms": ["Ta 0.00 0.00 0.00", "C 0.99 -0.66 -1.60", "C -0.20 1.96 -0.44", "C -1.89 -0.73 -0.16", "C 1.08 -0.72 1.66", "Si -1.13 2.48 1.13", "Si 0.00 -0.07 3.03", "Si -2.76 -0.08 1.38", "Si 2.87 -0.07 -1.22", "Si 0.95 -2.61 -1.49", "Si -1.78 -2.64 -0.06", "C -0.26 1.78 2.65", "Si 1.43 2.68 -1.06", "Si -0.06 -0.03 -3.22", "Si 0.98 -2.62 1.62", "Si -2.78 -0.07 -1.75"]}, "in_the_perfect_crystal": {"nearest_atoms": "4 C at 2.02 Å", "ang_off_its_site": 0.0, "host_atoms_that_moved_over_0.3_bonds": 0, "Lowdin_charge_e": 1.25, "moment_added_to_the_cell_muB": 0.0, "charge_correction_eV": 0.11, "atoms": ["Ta 0.00 0.00 0.00", "C 0.95 -0.67 -1.64", "C 0.95 -0.67 1.64", "C 0.00 2.02 0.00", "C -1.90 -0.67 0.00", "Si -0.01 0.01 -3.13", "Si -0.01 0.01 3.13", "Si -2.71 0.01 -1.57", "Si -0.91 2.55 -1.57", "Si -2.71 0.01 1.57", "Si -0.91 2.55 1.57", "Si -1.80 -2.56 0.00", "Si 1.82 2.55 0.00", "Si 0.90 -2.57 -1.56", "Si 0.90 -2.57 1.56", "Si 2.72 0.00 1.56", "Si 2.72 0.00 -1.56"]}}, "run_times": ["r²SCAN relaxation of the host alone in the dipole's cell, with a search for lower electronic states, in our DFT code (576 atoms): 290 s on 16 vCPUs (AMD EPYC).", "a search of a defect's sites and shapes, with the learned potential PET-MAD, 2 runs (576 atoms): 248 to 310 s each on 16 vCPUs (AMD EPYC).", "r²SCAN relaxation of the defect in the dipole's cell, with a search for lower electronic states, in our DFT code, 13 runs (576 atoms): 22 to 88 s each on one H100.", "relaxations with a learned potential, and not DFT, 6 runs (576 atoms): 5 to 9 s each on one shared H100.", "HSE06 single point of the defect in the dipole's cell, with a search for lower electronic states, in our DFT code, 2 runs (576 atoms): 45 to 53 s each on one H100.", "HSE06 single point of the host alone in the dipole's cell, with a search for lower electronic states, in our DFT code (576 atoms): 27 s on one H200.", "r²SCAN relaxation of carriers that the clean core traps, in the dipole's cell, with a search for lower electronic states, in our DFT code, 2 runs (576 atoms): 298 to 303 s each on 16 vCPUs (AMD EPYC).", "HSE06 single point of carriers that the clean core traps, in the dipole's cell, with a search for lower electronic states, in our DFT code (576 atoms): 28 s on one H200.", "dielectric-dependent r²SCAN hybrid single point of the defect in the dipole's cell, with a search for lower electronic states, in our DFT code (576 atoms): 61 s on one H100.", "dielectric-dependent r²SCAN hybrid single point of the host alone in the dipole's cell, with a search for lower electronic states, in our DFT code (576 atoms): 38 s on one H200.", "r²SCAN relaxation of the host alone in the perfect supercell, with a search for lower electronic states, in our DFT code (576 atoms): 245 s on 16 vCPUs (AMD EPYC).", "r²SCAN relaxation of the defect in the perfect supercell, with a search for lower electronic states, in our DFT code, 3 runs (576 atoms): 22 to 30 s each on one H100.", "HSE06 single point of the defect in the perfect supercell, with a search for lower electronic states, in our DFT code (576 atoms): 34 s on one H100.", "HSE06 single point of the host alone in the perfect supercell, with a search for lower electronic states, in our DFT code (576 atoms): 29 s on one H200.", "dielectric-dependent r²SCAN hybrid single point of the defect in the perfect supercell, with a search for lower electronic states, in our DFT code (576 atoms): 43 s on one H100.", "dielectric-dependent r²SCAN hybrid single point of the host alone in the perfect supercell, with a search for lower electronic states, in our DFT code (576 atoms): 36 s on one H200."]}